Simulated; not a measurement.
{"property": "adsorption energy", "adsorbate": "Ti(NMe2)4", "adsorbate_name": "tetrakis(dimethylamido)titanium", "adsorbate_formula": "C8H24N4Ti", "surface": "bare Pt(111)", "series": ["Adsorption of compounds of Ti on bare Pt(111), changing the ligands", "Adsorption of the compounds M(NMe2)4 on bare Pt(111), changing the central atom M", "Adsorption of Ti(NMe2)4 on the close-packed faces of bare metals, changing the metal"], "definition": "The energy of the slab with one adsorbate, less those of the relaxed clean slab and the free adsorbate, so that a negative one means binding. It has no zero-point, thermal or spin–orbit term.", "method": "Plane-wave PAW DFT, with a dipole correction and Gaussian smearing of 0.2 eV, extrapolated to none. r²SCAN+rVV10 relaxed the slabs at a cutoff of 570 eV with a Γ-centred 3×3 mesh. rev-vdW-DF2 and vdW-DF2 each relaxed the lowest structure and its references again, with no search of its own (so a looser form may be lower in it) and with the slab scaled to its own lattice, at 510 eV (570 for vdW-DF2). The free adsorbate is in a box, at Γ with 0.01 eV of smearing, relaxed from a conformer that the learned potential OrbMol chose. The DFT code's cutoffs are the middle of a smooth edge, and its single points have its search for lower electronic states. The slab's runs have no spin, and that with the adsorbate was tested for a magnetic state.", "slab": "The slab was cut from the bulk crystal, with 4 atomic layers. The lowest 2 are held at the bulk's places. Its cell has 64 Pt, and one adsorbate on one side, which is 0.94 per nm².", "search": "The learned potential PET-MAD with D3 and another learned potential proposed poses from 240 starts and 48 further moves. DFT took a few steps in 5 trials, and went on to relax 3. The search was for the whole molecule, and didn't look for its reactions, whose products may lie much lower. Starts were put in contact, so a barrier may lie between the gas and a structure here.", "known_errors": "Against 16 measured energies of NH₃ and small organic molecules on Cu, Ag, Au and Pt, r²SCAN+rVV10 failed our check. It missed them by 0.22 eV on average (31% of their mean), always binding too strongly, and changes between like cases by 0.22 eV (42%). The other methods' errors in the energies were 11% in rev-vdW-DF2, 34% in vdW-DF2 and 55% in RPBE (4 cases). None of those adsorbates had Ti. Against the RPA on its own structures, on Cu, Ru, Mo and TiN, r²SCAN+rVV10 bound molecules more strongly by 0.42 eV on average (44%, in 38 cases), and atoms and radicals by 0.45 eV (12%, in 17). rev-vdW-DF2 did so by 21% and 13%. In 70 random cases, two searches that were at least as thorough as this one differed by over 0.05 eV in five (by up to 1.2 eV, or about 50%), and in a sixth only one of them found a minimum with the molecule whole. So a lower structure is missed in a few per cent or more. In 25 cases, 1.3 to 2 times the area moved the energy by 0.02 eV on average (1%), and 0.19 at most. On ten metallic faces two more held layers moved CO's and O's energies by 0.06 eV on average (2%), and by 0.13 at most.", "notes": ["The energies here count from the unsheared slab, with the crystal's own stacking."], "doubts": ["Some of these results are doubtful; see the notes after them."], "adsorption_energy_eV": {"r²SCAN+rVV10": -3.57, "rev-vdW-DF2": -2.89, "vdW-DF2": -1.74}, "agreement": "The 3 functionals agree on the sign. They span 1.83 eV, or 51% of r²SCAN+rVV10's value.", "log10_of_the_desorption_rate_per_s": {"about": "Only an estimate, which takes the binding energy for the barrier. Its prefactor of 1e16 per second is assumed, and could be off by two or three powers of ten. Each 0.1 eV of error in the energy is about another, and r²SCAN+rVV10 mostly binds too strongly, so the true rate is probably higher, and may lie outside the range. A reaction may come first.", "150 °C": {"r²SCAN+rVV10": -27, "range_over_the_functionals": [-27, -5]}, "300 °C": {"r²SCAN+rVV10": -15, "range_over_the_functionals": [-15, 1]}}, "in_r²SCAN+rVV10": {"geometry": {"about": "A bond here is a distance within 0.4 Å of the sum of two covalent radii, or 0.3 Å with H.", "binding": "Its Ti is bonded to 1 Pt of the surface; 3 of its N are each bonded to 1 Pt of the surface.", "bonds_to_the_surface": {"adsorbate Ti (which had bonds to 4 N) to surface Pt": {"ang": [2.73], "bond_index_ICOBI": [0.32]}, "adsorbate N (which had bonds to 2 C and 1 Ti) to surface Pt": {"ang": [2.12, 2.12, 2.15], "bond_index_ICOBI": [0.41, 0.41, 0.38]}}, "height_of_its_lowest_N_over_the_outermost_Pt_ang": 2.34, "its_most_changed_bonds_free_and_adsorbed_ang": {"Ti–N": [[1.913, 2.053], [1.913, 2.05], [1.913, 2.05], [1.913, 1.967]], "C–N": [[1.442, 1.47], [1.442, 1.469], [1.442, 1.468], [1.447, 1.472]], "C–H": [[1.1, 1.087], [1.094, 1.086], [1.09, 1.083], [1.094, 1.087]]}, "largest_move_in_the_slab_but_for_H_ang": {"Pt": 0.32}, "shortest_distance_to_its_periodic_images_ang": 3.33}, "parts_of_the_energy_eV": {"straining_the_slab": 0.71, "straining_the_adsorbate": 1.76, "between_its_periodic_images_without_the_slab": -0.04, "joining_the_two_in_those_shapes": -6.0}, "rVV10's_term_within_the_whole_eV": -1.44, "bader_charges_e": {"net_on_the_adsorbate's_atoms": 0.55, "at_its_closest_bonds_before_and_after": {"adsorbate Ti (which had bonds to 4 N)": [2.07, 1.99], "adsorbate N (which had bonds to 2 C and 1 Ti)": [-1.22, -1.07], "surface Pt": [-0.05, 0.01]}}, "dipole_of_the_free_adsorbate_debye": 0.01, "work_function_clean_and_covered_eV": [5.82, 3.43], "d_band_centre_of_the_clean_site_from_the_fermi_level_eV": {"Pt": -2.36}, "other_relaxed_structures": [{"binding": "Its Ti is bonded to 1 Pt of the surface; 3 of its N are each bonded to 1 Pt of the surface.", "closest_bonds": ["adsorbate Ti (which had bonds to 4 N) to surface Pt, 2.75 Å", "adsorbate N (which had bonds to 2 C and 1 Ti) to surface Pt, 2.12 Å"], "energy_from_the_same_zero_eV": -3.53}, {"binding": "Its Ti is bonded to 2 Pt of the surface; 2 of its N are each bonded to 1 Pt of the surface.", "closest_bonds": ["adsorbate Ti (which had bonds to 4 N) to surface Pt, 2.75 Å", "adsorbate Ti (which had bonds to 4 N) to surface Pt, 2.75 Å"], "energy_from_the_same_zero_eV": -3.5}], "structure": {"about": "In Å, from the slab's nearest atom, with z along the outward normal.", "cell_ang": [[11.102, 0.0, 0.0], [-5.551, 9.615, 0.0], [0.0, 0.0, 31.0]], "adsorbate": ["Ti -0.02 -1.68 2.24", "C 1.09 -1.06 4.90", "N -0.03 -1.68 4.20", "C -0.93 -2.18 5.21", "H 0.74 -0.24 5.55", "H 1.60 -1.79 5.55", "H 1.83 -0.64 4.22", "H -0.42 -2.91 5.87", "H -1.80 -2.67 4.79", "H -1.29 -1.37 5.86", "C 1.17 1.15 2.54", "N 0.02 0.37 2.08", "C -1.18 1.03 2.62", "H 1.12 1.29 3.62", "H 2.11 0.67 2.26", "H 1.16 2.14 2.06", "H -1.16 0.97 3.72", "H -2.09 0.59 2.23", "H -1.19 2.09 2.31", "C 3.03 -2.12 2.54", "N 1.75 -2.69 2.08", "C 1.70 -4.06 2.61", "H 3.11 -1.07 2.27", "H 3.86 -2.65 2.05", "H 3.12 -2.25 3.62", "H 0.84 -4.60 2.22", "H 2.59 -4.62 2.30", "H 1.65 -4.02 3.71", "C -3.05 -2.02 2.55", "N -1.80 -2.69 2.13", "C -1.89 -4.09 2.56", "H -3.09 -1.00 2.19", "H -3.91 -2.55 2.12", "H -3.14 -2.03 3.64", "H -1.04 -4.67 2.20", "H -1.95 -4.16 3.65", "H -2.79 -4.55 2.12"], "nearest_atoms_of_the_slab": ["Pt 0.00 0.00 0.00", "Pt 1.44 -2.50 0.00", "Pt -1.42 -2.48 0.03", "Pt 1.40 2.37 -0.34", "Pt 4.19 -2.46 -0.34", "Pt -4.19 -2.46 -0.34", "Pt -2.79 -4.89 -0.34", "Pt 2.79 -4.90 -0.33", "Pt -1.41 2.37 -0.33", "Pt 0.00 -4.93 -0.30", "Pt -2.83 -0.03 -0.30", "Pt 2.83 -0.03 -0.30", "Pt -5.55 -0.05 -0.29", "Pt -1.38 -7.27 -0.29", "Pt 5.55 -4.87 -0.30", "Pt 1.38 -7.27 -0.29"]}}, "as_the_other_functionals_relaxed_it": {"rev-vdW-DF2": {"lattice_longer_by_percent": 0.7, "bond_from_its_Ti_to_Pt_ang": 2.75}, "vdW-DF2": {"lattice_longer_by_percent": 4.9, "bond_from_its_Ti_to_Pt_ang": 2.82}}, "orbital_levels_from_the_vacuum_eV": {"about": "An empty level within 1.2 eV of the vacuum is left out.", "r²SCAN+rVV10": {"free_adsorbate": {"highest_filled": -4.76, "lowest_empty": -1.29}}}, "notes_on_the_results": {"doubts": ["In r²SCAN+rVV10, the DFT code gave the warning unconfirmed_nonmagnetic_state for the slab with the adsorbate."]}, "runs_below": "They are those on the slab with its adsorbate, and any that ran out of memory. The references' had like inputs, and are left out with their warnings. The first steps were stopped after six on purpose, which the DFT code can call a failure.", "run_times": ["run in the DFT code that needed more memory: 79 s on 8 vCPUs (AMD EPYC).", "relaxations with a learned potential, and not DFT (101 atoms): 65 s on one shared H100.", "search for poses with the learned potential PET-MAD-S 1.6.0 and D3 (101 atoms): 1,355 s on 16 vCPUs (Intel Xeon).", "r²SCAN+rVV10 first steps from several poses in the DFT code, 2 runs (101 atoms): 665 to 4,142 s each on 8 vCPUs (AMD EPYC, Intel Xeon).", "r²SCAN+rVV10 relaxation, 2 runs (101 atoms): 411 to 510 s each on 8 vCPUs (Intel Xeon).", "r²SCAN+rVV10 single point, 3 runs (101 atoms): 382 to 6,589 s each on 16 vCPUs (Intel Xeon).", "rev-vdW-DF2 relaxation (101 atoms): 494 s on 8 vCPUs (Intel Xeon).", "rev-vdW-DF2 single point (101 atoms): 83 s on 16 vCPUs (AMD EPYC).", "vdW-DF2 relaxation (101 atoms): 928 s on 8 vCPUs (Intel Xeon).", "vdW-DF2 single point (101 atoms): 181 s on 16 vCPUs (Intel Xeon)."]}